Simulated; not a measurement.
{"formula": "Ba4NiZn3", "space_group": "Pmm2", "property": "orbital make-up of the electronic states", "method": {"name": "r²SCAN, with Löwdin's projections of the states", "program": "our DFT code", "known_error": "In our tests on 61 crystals, our DFT code and VASP agreed within 0.05 eV on a centre and 1 point on a share nine times in ten, but another choice of orbitals often changes a share by 10 to 60% of itself, and typically moves a centre by 0.1 eV, or by 0.3 for an early metal's d and 0.7 for a metal's p."}, "notes": ["Our DFT code projects the states on free atoms' orbitals, made orthogonal by Löwdin's method, and our own script averages over energy, so counts and shares are approximate.", "A shell's centre is the mean energy of the middle 80% of its filled states, over all its element's atoms, and its marks are the means around their 10% and 90% points. Its count includes its share of the bonds, so a formally empty shell has one too.", "In our tests against measurement (in arXiv:1505.05245 and arXiv:2007.11150), r²SCAN put the d states of Zn and Cd 1.6 to 3.2 eV too high.", "Energies are from the Fermi level, and states are counted down to −12 eV, or −17 for Ba 5p and Zn 3d. A shell may have gaps between its marks, so its centre is a mean and needn't be a level. Weight in a distant band can pull a mark far out, and the centre too.", "Densities of states are of both spins, and are converged to about 5%, except beside narrow peaks and in dips. Those at the Fermi level are averaged over about 0.1 eV, so beside a steep edge they take in its tail.", "The rest of the states lies in shells that aren't named, such as most elements' outer s, or in no orbital, as between the atoms. Most metals' empty p shells aren't projected on, so their neighbours' counts and shares take in part of that weight.", "The empty d shell of Ba is projected on for the shares, and not for the counts.", "The d shell of Ba is wide enough to take in part of the neighbours' states, so its weight at the Fermi level can be too high.", "These states are calculated without spin–orbit coupling, which would split Ba 5p."], "caution": "The crystal's structure or ground state is in some doubt; see the notes after the results.", "structure": {"cell": {"a": 4.545, "b": 4.615, "c": 13.536}, "sites": [["Ba", "1a", 0, 0, 0], ["Ba", "1b", 0, 0.5, 0.4893], ["Ba", "1c", 0.5, 0, 0.7145], ["Ba", "1d", 0.5, 0.5, 0.2332], ["Ni", "1a", 0, 0, 0.3391], ["Zn", "1b", 0, 0.5, 0.8098], ["Zn", "1c", 0.5, 0, 0.4073], ["Zn", "1d", 0.5, 0.5, 0.9056]], "relaxed_in": "r²SCAN", "starting_structure": "a guess, made by putting other elements into a known structure and scaling its cell"}, "values": {"filled_shells": {"Ba 5p": {"electrons_per_atom": 6.0, "centre_eV": -14.36, "lower_mark_eV": -14.6, "upper_mark_eV": -14.1}, "Ni 3d": {"electrons_per_atom": 9.2, "centre_eV": -1.42, "lower_mark_eV": -1.8, "upper_mark_eV": -1.0}, "Zn 3d": {"electrons_per_atom": 10.0, "centre_eV": -7.37, "lower_mark_eV": -7.6, "upper_mark_eV": -7.1}}, "states_at_the_fermi_level_per_eV_per_atom": 0.81, "mean_states_per_eV_per_atom_in_ranges_from_the_fermi_level": {"−1.5 to 0 eV": 1.0, "−0.3 to 0 eV": 0.71, "0 to 0.3 eV": 0.88, "0 to 1.5 eV": 1.2}, "shares_at_the_fermi_level_percent": {"Ba 5d": 61, "Ni 3d": 5, "the rest": 34}, "states_at_the_fermi_level_per_eV_per_atom_of_its_element": {"Ba 5d": 0.98, "Ni 3d": 0.32, "Zn 3d": 0.007}}, "ground_state": {"method": "r²SCAN", "program": "our DFT code", "energy_above_hull_meV_per_atom": 74, "magnetic_order": "none"}, "notes_on_the_results": {"notes": ["Within 1.5 eV of the Fermi level the density of states, per eV and atom and averaged over about 0.1 eV, is highest (2.39) at −1.35 eV. It stays above half of that from −1.73 to −1.18 eV, which reaches beyond those 1.5 eV. Within 1.5 eV of the Fermi level it is lowest (0.58) at −0.35 eV.", "The remaining notes are on the crystal's structure and ground state.", "The crystal's relaxation moved far from the starting structure."]}, "run_times": {"this_property": ["Our DFT code, r²SCAN single point with density of states, 2 runs (8 atoms, 192 k-points, 1,050-point k-mesh for the density of states): 40 to 43 s each on 16 vCPUs (AMD EPYC).", "Of these, the runs added for the analysis of the shells (methods run: r²SCAN) used 11 vCPU-minutes.", "Of these, the runs added for the analysis of the Fermi level (methods run: r²SCAN) used 11 vCPU-minutes.", "A calculation may also rest on runs that weren't added for it."]}}